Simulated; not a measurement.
{"formula": "CsK2TcO4", "space_group": "I-42m", "property": "effective masses", "method": {"name": "r²SCAN without spin–orbit coupling or phonons, as the bare bands' conductivity masses, averaged over each edge's carriers at 300 K", "program": "The DFT code and BoltzTraP2 26.3.1", "known_error": "We have no test on magnets or on bands as narrow as its holes', whose masses depend strongly on the functional, and whose real carriers often hop as small polarons."}, "notes": ["A carrier's mass is the harmonic mean over directions.", "The distance to the next band is the least at one k-point, among the states within 0.1 eV of the edge.", "The masses are averaged over magnetic domains.", "The moments are held in their order, which a real crystal may have lost at 300 K. Another order, even of nearly the same energy, can halve or double a heavy mass.", "The remaining notes are on the crystal's structure and ground state.", "r²SCAN can choose the wrong magnetic order, or give one to a crystal that really has none."], "caution": "Some of these results are doubtful; see the notes after them.", "values": {"electron_mass_mₑ": 1.8, "electron_masses_by_direction_mₑ": {"in the ab plane": 1.4, "along c": 4.7}, "electron_density_of_states_mass_mₑ": 1.9, "effective_density_of_conduction_states_at_300_K_per_cm3": 6.4e+19, "distance_to_the_next_conduction_band_of_its_spin_eV": 0.21, "hole_mass_mₑ": 32, "hole_masses_by_direction_mₑ": {"in the ab plane": 37, "along c": 26}, "hole_density_of_states_mass_mₑ": 16, "effective_density_of_valence_states_at_300_K_per_cm3": 1.6e+21, "distance_to_the_next_valence_band_of_its_spin_eV": 0.13}, "structure": {"cell": {"a": 6.54, "c": 7.87}, "sites": [["Cs", "2a", 0, 0, 0], ["K", "4d", 0, 0.5, 0.25], ["Tc", "2b", 0, 0, 0.5], ["O", "8i", 0.1659, 0.1659, 0.3722]], "relaxed_in": "r²SCAN", "starting_structure": "a calculated one from the Alexandria database"}, "ground_state": {"method": "r²SCAN", "program": "dft", "energy_above_hull_meV_per_atom": 0, "magnetic_order": "antiferromagnetic"}, "notes_on_the_results": {"notes": ["The gap of these bands, 1.42 eV, is well under HSE06's, 2.61, so their edges may be other states than the real ones, or have other shapes.", "The magnetic cell is twice as large as the crystal's primitive cell. That folds the bands, so the next band can be the same one, brought from another wavevector.", "The remaining notes are on the crystal's structure and ground state.", "Without a U, the gap in r²SCAN of a compound with moments on an open d shell can be several times too narrow."]}, "run_times": {"this_property": ["r²SCAN single point with band energies, 5 runs (16 atoms, 108 k-points, spin-polarised): from 12 s (bands at 42 k-points) to 90 s (bands at 320 k-points) on 16 vCPUs, summing to 3.6 min.", "BoltzTraP2, band interpolation and Boltzmann transport (16 atoms, 12 bands, 279 irreducible k-points): 5 s on 4 vCPUs (AMD EPYC).", "Together these used 58 vCPU-minutes."]}}